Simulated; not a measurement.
{"series": "Hyperfine couplings: oxygen vacancies in amorphous In–Ga–Zn oxides with In:Zn = 1:1", "what_changes": "Ga's share of the cations, and the rate of cooling where the members' names differ in it", "about": "These values are gathered from the members' own records, and the series may have further members that aren't given here. A pair of members is compared in the methods that have both. The methods disagree on it if two put it in opposite orders, each by more than any stated margin, and it's otherwise too close to tell if one is within that margin. Signs are counted likewise. A percentage is null where the mean size is within the margin. Agreement between methods doesn't show that they're right.", "quantities": [{"quantity": "the mean over a film of the standard deviation of the whole ESR pattern at charge +1, in mT", "methods_and_checks": ["Plane-wave PAW DFT in VASP 6.6.1, with the potentials In_d, Ga_d_GW, Zn, O and H, at 450 eV, in a periodic amorphous cell of about 72 metal atoms, made self-consistent at the one k-point (¼, ¼, ¼). Each run begins with a rough one in PBEsol, which in a charged cell gives a BRMIX warning, as it starts from neutral atoms. Every run is a single point at a structure that r²SCAN relaxed in our DFT code, in a cell that a learned potential had quenched. A defect's structure is a minimum from a search about one site. It needn't be the lowest there, nor its charge the stable one. The cell has one defect for about 100 O, and a uniform background cancels any charge. Its O are matched to the perfect film's by the least movement, which also names any vacant site, and a distance from the defect is from the nearest of that site and its H. r²SCAN and LAK are meta-GGAs, and HSE06 is a screened hybrid. A hyperfine coupling, as ESR or ENDOR sees it, is between the cell's one unpaired electron and a nucleus, with the atoms at rest, scalar relativity and no spin–orbit coupling. It has an isotropic (Fermi contact) part and a dipolar one, and its principal values include both. The core's polarisation is included for O, and left out for the metals. The nuclear g-factors are 5.586 for ¹H, −0.758 for ¹⁷O, 1.231 for ¹¹⁵In, 1.344 for ⁶⁹Ga and 0.350 for ⁶⁷Zn, from PySCF's table. An atom's spin is that within its own sphere, so the atoms' spins add up to less than one, and H's small sphere holds only about 37% of a neutral H atom's. The spread is the share of the atoms over which the spin lies, by the participation ratio of their spins' sizes. The pattern's standard deviation is that in field of all the ESR lines together, resolved splittings included, from the couplings of all the cell's In, Ga and H, taken as those isotopes, over all directions, at a g of 2 and in a much greater field. It isn't one line's width, and where one nucleus gives most of it, ESR may see separate lines. In, Ga and Zn count as bonded to O within 2.65, 2.35 and 2.5 Å, and to H within 2.45, 2.2 and 2.25, and H to O within 1.3. Such a form is almost never the stable one, and many sites have none. Of about 2,100, 99% lay over the mean of the two neighbouring charges in HSE06, and a neutral H atom by 1.7 to 3.2 eV. In eight small radicals in r²SCAN, each element's largest principal values were on average within 3% of those of PySCF with all electrons. In another, whose spin lies in a p orbital of O, r²SCAN's isotropic part there was 50% too large, and HSE06's 4%. At a Zn with spin in its d shell, the core's term that is left out can exceed the isotropic coupling. In six defects' cells in r²SCAN, four k-points moved the largest isotropic coupling by at most 3%, though in three the gap closed, so a larger cell, which wasn't tried, might not hold the electron so. LAK's and HSE06's values are at r²SCAN's structure, and would differ at their own. No second code has repeated a film. Against the largest principal values at ten nuclei, of interstitial Zn in ZnSe, H in CaF₂, muonium in MgO and the radicals ZnH, GaO and InO, HSE06's median miss was 5%, with eight within 30%, which passes our bars of 15% and three quarters. r²SCAN's was 5%, and LAK's 6%. But the only Ga and In among them, in GaO and InO, were 46 and 68% too small in HSE06, 30 and 44% in r²SCAN, and 10 and 12% in LAK. We found no measured coupling of a vacancy, or in a film. Sites with no such form, which can be most of them, give no value. Two sites that lead to one form count once, and a quantity is over those that have it in all its methods. The methods share their atoms, so they can agree on a difference that is only the sample's scatter."], "members": [{"member": "In:Ga:Zn = 1:0:1, cooled at 10 K/ps", "note": "Over 17 values, with a standard error of about 37.4. In 14, the form is shallow in r²SCAN, and may ionise in a larger cell. In 1, the form lies over another that a wider search found at its site. In 1, the form relaxes to another structure in HSE06.", "r²SCAN": 239.7, "LAK": 245.5, "HSE06": 264.1}, {"member": "In:Ga:Zn = 2:1:2, cooled at 10 K/ps", "note": "Over 24 values, with a standard error of about 29.0. In 5, the form lies over another that a wider search found at its site. In 10, the form is shallow in r²SCAN, and may ionise in a larger cell. In 2, the form relaxes to another structure in HSE06.", "r²SCAN": 138.7, "LAK": 139.4, "HSE06": 150.2}, {"member": "In:Ga:Zn = 1:1:1, cooled at 10 K/ps", "note": "Over 53 values, with a standard error of about 19.8. In 28, the form is shallow in r²SCAN, and may ionise in a larger cell. In 5, the form lies over another that a wider search found at its site. In 2, the form relaxes to another structure in HSE06, and ionises.", "r²SCAN": 182.2, "LAK": 182.8, "HSE06": 196.5}, {"member": "In:Ga:Zn = 1:2:1, cooled at 10 K/ps", "note": "Over 34 values, with a standard error of about 32.1. In 6, the form lies over another that a wider search found at its site. In 1, the form relaxes to another structure in HSE06. In 3, the form is shallow in r²SCAN, and may ionise in a larger cell.", "r²SCAN": 188.6, "LAK": 190.3, "HSE06": 199.8}, {"member": "In:Ga:Zn = 1:4:1, cooled at 10 K/ps", "note": "Over 32 values, with a standard error of about 33.2. In 5, the form lies over another that a wider search found at its site. In 3, the form is shallow in r²SCAN, and may ionise in a larger cell.", "r²SCAN": 159.9, "LAK": 160.5, "HSE06": 166.2}], "agreement": {"margin": 52.9, "all methods": {"on_each_member's_sign": {"agree": 5, "disagree": 0}, "on_each_pair's_order": {"agree": 3, "disagree": 0, "too_close_to_tell": 7}}, "LAK against r²SCAN": {"on_each_member's_sign": {"agree": 5, "disagree": 0}, "on_each_pair's_order": {"agree": 3, "disagree": 0, "too_close_to_tell": 7}, "mean_difference": 1.88, "mean_absolute_difference_as_percent_of_the_mean_size": 1.0, "mean_absolute_difference_in_changes_between_members_as_percent_of_their_mean_size": null}, "HSE06 against r²SCAN": {"on_each_member's_sign": {"agree": 5, "disagree": 0}, "on_each_pair's_order": {"agree": 3, "disagree": 0, "too_close_to_tell": 7}, "mean_difference": 13.5, "mean_absolute_difference_as_percent_of_the_mean_size": 7.4, "mean_absolute_difference_in_changes_between_members_as_percent_of_their_mean_size": null}}}, {"quantity": "the mean over a film of ¹¹⁵In's isotropic coupling at the metal with the most spin at charge +1, in MHz", "methods_and_checks": ["Plane-wave PAW DFT in VASP 6.6.1, with the potentials In_d, Ga_d_GW, Zn, O and H, at 450 eV, in a periodic amorphous cell of about 72 metal atoms, made self-consistent at the one k-point (¼, ¼, ¼). Each run begins with a rough one in PBEsol, which in a charged cell gives a BRMIX warning, as it starts from neutral atoms. Every run is a single point at a structure that r²SCAN relaxed in our DFT code, in a cell that a learned potential had quenched. A defect's structure is a minimum from a search about one site. It needn't be the lowest there, nor its charge the stable one. The cell has one defect for about 100 O, and a uniform background cancels any charge. Its O are matched to the perfect film's by the least movement, which also names any vacant site, and a distance from the defect is from the nearest of that site and its H. r²SCAN and LAK are meta-GGAs, and HSE06 is a screened hybrid. A hyperfine coupling, as ESR or ENDOR sees it, is between the cell's one unpaired electron and a nucleus, with the atoms at rest, scalar relativity and no spin–orbit coupling. It has an isotropic (Fermi contact) part and a dipolar one, and its principal values include both. The core's polarisation is included for O, and left out for the metals. The nuclear g-factors are 5.586 for ¹H, −0.758 for ¹⁷O, 1.231 for ¹¹⁵In, 1.344 for ⁶⁹Ga and 0.350 for ⁶⁷Zn, from PySCF's table. An atom's spin is that within its own sphere, so the atoms' spins add up to less than one, and H's small sphere holds only about 37% of a neutral H atom's. The spread is the share of the atoms over which the spin lies, by the participation ratio of their spins' sizes. The pattern's standard deviation is that in field of all the ESR lines together, resolved splittings included, from the couplings of all the cell's In, Ga and H, taken as those isotopes, over all directions, at a g of 2 and in a much greater field. It isn't one line's width, and where one nucleus gives most of it, ESR may see separate lines. In, Ga and Zn count as bonded to O within 2.65, 2.35 and 2.5 Å, and to H within 2.45, 2.2 and 2.25, and H to O within 1.3. Such a form is almost never the stable one, and many sites have none. Of about 2,100, 99% lay over the mean of the two neighbouring charges in HSE06, and a neutral H atom by 1.7 to 3.2 eV. In eight small radicals in r²SCAN, each element's largest principal values were on average within 3% of those of PySCF with all electrons. In another, whose spin lies in a p orbital of O, r²SCAN's isotropic part there was 50% too large, and HSE06's 4%. At a Zn with spin in its d shell, the core's term that is left out can exceed the isotropic coupling. In six defects' cells in r²SCAN, four k-points moved the largest isotropic coupling by at most 3%, though in three the gap closed, so a larger cell, which wasn't tried, might not hold the electron so. LAK's and HSE06's values are at r²SCAN's structure, and would differ at their own. No second code has repeated a film. Against the largest principal values at ten nuclei, of interstitial Zn in ZnSe, H in CaF₂, muonium in MgO and the radicals ZnH, GaO and InO, HSE06's median miss was 5%, with eight within 30%, which passes our bars of 15% and three quarters. r²SCAN's was 5%, and LAK's 6%. But the only Ga and In among them, in GaO and InO, were 46 and 68% too small in HSE06, 30 and 44% in r²SCAN, and 10 and 12% in LAK. We found no measured coupling of a vacancy, or in a film. Sites with no such form, which can be most of them, give no value. Two sites that lead to one form count once, and a quantity is over those that have it in all its methods. The methods share their atoms, so they can agree on a difference that is only the sample's scatter."], "members": [{"member": "In:Ga:Zn = 1:0:1, cooled at 10 K/ps", "note": "Over 14 values, with a standard error of about 332. In 12, the form is shallow in r²SCAN, and may ionise in a larger cell.", "r²SCAN": 2711.0, "LAK": 2801.0, "HSE06": 2988.0}, {"member": "In:Ga:Zn = 2:1:2, cooled at 10 K/ps", "note": "Over 7 values, with a standard error of about 374. In 5, the form is shallow in r²SCAN, and may ionise in a larger cell.", "r²SCAN": 3155.0, "LAK": 3232.0, "HSE06": 3481.0}, {"member": "In:Ga:Zn = 1:1:1, cooled at 10 K/ps", "note": "Over 24 values, with a standard error of about 223. In 15, the form is shallow in r²SCAN, and may ionise in a larger cell. In 2, the form lies over another that a wider search found at its site. In 1, the form relaxes to another structure in HSE06, and ionises.", "r²SCAN": 2917.0, "LAK": 2943.0, "HSE06": 3191.0}, {"member": "In:Ga:Zn = 1:2:1, cooled at 10 K/ps", "note": "Over 8 values, with a standard error of about 658. In 2, the form is shallow in r²SCAN, and may ionise in a larger cell.", "r²SCAN": 4488.0, "LAK": 4572.0, "HSE06": 4842.0}, {"member": "In:Ga:Zn = 1:4:1, cooled at 10 K/ps", "note": "Over 5 values, with a standard error of about 1173. In 1, the form lies over another that a wider search found at its site.", "r²SCAN": 4968.0, "LAK": 5022.0, "HSE06": 5243.0}], "agreement": {"margin": 1659.0, "all methods": {"on_each_member's_sign": {"agree": 5, "disagree": 0}, "on_each_pair's_order": {"agree": 4, "disagree": 0, "too_close_to_tell": 6}}, "LAK against r²SCAN": {"on_each_member's_sign": {"agree": 5, "disagree": 0}, "on_each_pair's_order": {"agree": 4, "disagree": 0, "too_close_to_tell": 6}, "mean_difference": 66.2, "mean_absolute_difference_as_percent_of_the_mean_size": 1.8, "mean_absolute_difference_in_changes_between_members_as_percent_of_their_mean_size": null}, "HSE06 against r²SCAN": {"on_each_member's_sign": {"agree": 5, "disagree": 0}, "on_each_pair's_order": {"agree": 4, "disagree": 0, "too_close_to_tell": 6}, "mean_difference": 301.0, "mean_absolute_difference_as_percent_of_the_mean_size": 8.3, "mean_absolute_difference_in_changes_between_members_as_percent_of_their_mean_size": null}}}, {"quantity": "the mean over a film of ⁶⁷Zn's isotropic coupling at the metal with the most spin at charge +1, in MHz", "methods_and_checks": ["Plane-wave PAW DFT in VASP 6.6.1, with the potentials In_d, Ga_d_GW, Zn, O and H, at 450 eV, in a periodic amorphous cell of about 72 metal atoms, made self-consistent at the one k-point (¼, ¼, ¼). Each run begins with a rough one in PBEsol, which in a charged cell gives a BRMIX warning, as it starts from neutral atoms. Every run is a single point at a structure that r²SCAN relaxed in our DFT code, in a cell that a learned potential had quenched. A defect's structure is a minimum from a search about one site. It needn't be the lowest there, nor its charge the stable one. The cell has one defect for about 100 O, and a uniform background cancels any charge. Its O are matched to the perfect film's by the least movement, which also names any vacant site, and a distance from the defect is from the nearest of that site and its H. r²SCAN and LAK are meta-GGAs, and HSE06 is a screened hybrid. A hyperfine coupling, as ESR or ENDOR sees it, is between the cell's one unpaired electron and a nucleus, with the atoms at rest, scalar relativity and no spin–orbit coupling. It has an isotropic (Fermi contact) part and a dipolar one, and its principal values include both. The core's polarisation is included for O, and left out for the metals. The nuclear g-factors are 5.586 for ¹H, −0.758 for ¹⁷O, 1.231 for ¹¹⁵In, 1.344 for ⁶⁹Ga and 0.350 for ⁶⁷Zn, from PySCF's table. An atom's spin is that within its own sphere, so the atoms' spins add up to less than one, and H's small sphere holds only about 37% of a neutral H atom's. The spread is the share of the atoms over which the spin lies, by the participation ratio of their spins' sizes. The pattern's standard deviation is that in field of all the ESR lines together, resolved splittings included, from the couplings of all the cell's In, Ga and H, taken as those isotopes, over all directions, at a g of 2 and in a much greater field. It isn't one line's width, and where one nucleus gives most of it, ESR may see separate lines. In, Ga and Zn count as bonded to O within 2.65, 2.35 and 2.5 Å, and to H within 2.45, 2.2 and 2.25, and H to O within 1.3. Such a form is almost never the stable one, and many sites have none. Of about 2,100, 99% lay over the mean of the two neighbouring charges in HSE06, and a neutral H atom by 1.7 to 3.2 eV. In eight small radicals in r²SCAN, each element's largest principal values were on average within 3% of those of PySCF with all electrons. In another, whose spin lies in a p orbital of O, r²SCAN's isotropic part there was 50% too large, and HSE06's 4%. At a Zn with spin in its d shell, the core's term that is left out can exceed the isotropic coupling. In six defects' cells in r²SCAN, four k-points moved the largest isotropic coupling by at most 3%, though in three the gap closed, so a larger cell, which wasn't tried, might not hold the electron so. LAK's and HSE06's values are at r²SCAN's structure, and would differ at their own. No second code has repeated a film. Against the largest principal values at ten nuclei, of interstitial Zn in ZnSe, H in CaF₂, muonium in MgO and the radicals ZnH, GaO and InO, HSE06's median miss was 5%, with eight within 30%, which passes our bars of 15% and three quarters. r²SCAN's was 5%, and LAK's 6%. But the only Ga and In among them, in GaO and InO, were 46 and 68% too small in HSE06, 30 and 44% in r²SCAN, and 10 and 12% in LAK. We found no measured coupling of a vacancy, or in a film. Sites with no such form, which can be most of them, give no value. Two sites that lead to one form count once, and a quantity is over those that have it in all its methods. The methods share their atoms, so they can agree on a difference that is only the sample's scatter."], "members": [{"member": "In:Ga:Zn = 2:1:2, cooled at 10 K/ps", "note": "Over 5 values, with a standard error of about 35. In 3, the form is shallow in r²SCAN, and may ionise in a larger cell. In 1, the form lies over another that a wider search found at its site.", "r²SCAN": 322.0, "LAK": 332.0, "HSE06": 329.0}, {"member": "In:Ga:Zn = 1:1:1, cooled at 10 K/ps", "note": "Over 4 values, with a standard error of about 99. In 2, the form is shallow in r²SCAN, and may ionise in a larger cell.", "r²SCAN": 431.0, "LAK": 435.0, "HSE06": 444.0}], "agreement": {"margin": 140.0, "all methods": {"on_each_member's_sign": {"agree": 2, "disagree": 0}, "on_each_pair's_order": {"agree": 0, "disagree": 0, "too_close_to_tell": 1}}, "LAK against r²SCAN": {"on_each_member's_sign": {"agree": 2, "disagree": 0}, "on_each_pair's_order": {"agree": 0, "disagree": 0, "too_close_to_tell": 1}, "mean_difference": 7.0, "mean_absolute_difference_as_percent_of_the_mean_size": 1.9, "mean_absolute_difference_in_changes_between_members_as_percent_of_their_mean_size": null}, "HSE06 against r²SCAN": {"on_each_member's_sign": {"agree": 2, "disagree": 0}, "on_each_pair's_order": {"agree": 0, "disagree": 0, "too_close_to_tell": 1}, "mean_difference": 10.0, "mean_absolute_difference_as_percent_of_the_mean_size": 2.7, "mean_absolute_difference_in_changes_between_members_as_percent_of_their_mean_size": null}}}, {"quantity": "the mean over a film of ⁶⁹Ga's isotropic coupling at the metal with the most spin at charge +1, in MHz", "methods_and_checks": ["Plane-wave PAW DFT in VASP 6.6.1, with the potentials In_d, Ga_d_GW, Zn, O and H, at 450 eV, in a periodic amorphous cell of about 72 metal atoms, made self-consistent at the one k-point (¼, ¼, ¼). Each run begins with a rough one in PBEsol, which in a charged cell gives a BRMIX warning, as it starts from neutral atoms. Every run is a single point at a structure that r²SCAN relaxed in our DFT code, in a cell that a learned potential had quenched. A defect's structure is a minimum from a search about one site. It needn't be the lowest there, nor its charge the stable one. The cell has one defect for about 100 O, and a uniform background cancels any charge. Its O are matched to the perfect film's by the least movement, which also names any vacant site, and a distance from the defect is from the nearest of that site and its H. r²SCAN and LAK are meta-GGAs, and HSE06 is a screened hybrid. A hyperfine coupling, as ESR or ENDOR sees it, is between the cell's one unpaired electron and a nucleus, with the atoms at rest, scalar relativity and no spin–orbit coupling. It has an isotropic (Fermi contact) part and a dipolar one, and its principal values include both. The core's polarisation is included for O, and left out for the metals. The nuclear g-factors are 5.586 for ¹H, −0.758 for ¹⁷O, 1.231 for ¹¹⁵In, 1.344 for ⁶⁹Ga and 0.350 for ⁶⁷Zn, from PySCF's table. An atom's spin is that within its own sphere, so the atoms' spins add up to less than one, and H's small sphere holds only about 37% of a neutral H atom's. The spread is the share of the atoms over which the spin lies, by the participation ratio of their spins' sizes. The pattern's standard deviation is that in field of all the ESR lines together, resolved splittings included, from the couplings of all the cell's In, Ga and H, taken as those isotopes, over all directions, at a g of 2 and in a much greater field. It isn't one line's width, and where one nucleus gives most of it, ESR may see separate lines. In, Ga and Zn count as bonded to O within 2.65, 2.35 and 2.5 Å, and to H within 2.45, 2.2 and 2.25, and H to O within 1.3. Such a form is almost never the stable one, and many sites have none. Of about 2,100, 99% lay over the mean of the two neighbouring charges in HSE06, and a neutral H atom by 1.7 to 3.2 eV. In eight small radicals in r²SCAN, each element's largest principal values were on average within 3% of those of PySCF with all electrons. In another, whose spin lies in a p orbital of O, r²SCAN's isotropic part there was 50% too large, and HSE06's 4%. At a Zn with spin in its d shell, the core's term that is left out can exceed the isotropic coupling. In six defects' cells in r²SCAN, four k-points moved the largest isotropic coupling by at most 3%, though in three the gap closed, so a larger cell, which wasn't tried, might not hold the electron so. LAK's and HSE06's values are at r²SCAN's structure, and would differ at their own. No second code has repeated a film. Against the largest principal values at ten nuclei, of interstitial Zn in ZnSe, H in CaF₂, muonium in MgO and the radicals ZnH, GaO and InO, HSE06's median miss was 5%, with eight within 30%, which passes our bars of 15% and three quarters. r²SCAN's was 5%, and LAK's 6%. But the only Ga and In among them, in GaO and InO, were 46 and 68% too small in HSE06, 30 and 44% in r²SCAN, and 10 and 12% in LAK. We found no measured coupling of a vacancy, or in a film. Sites with no such form, which can be most of them, give no value. Two sites that lead to one form count once, and a quantity is over those that have it in all its methods. The methods share their atoms, so they can agree on a difference that is only the sample's scatter."], "members": [{"member": "In:Ga:Zn = 2:1:2, cooled at 10 K/ps", "note": "Over 12 values, with a standard error of about 217. In 4, the form lies over another that a wider search found at its site. In 2, the form is shallow in r²SCAN, and may ionise in a larger cell. In 2, the form relaxes to another structure in HSE06.", "r²SCAN": 1442.0, "LAK": 1502.0, "HSE06": 1495.0}, {"member": "In:Ga:Zn = 1:1:1, cooled at 10 K/ps", "note": "Over 25 values, with a standard error of about 154. In 11, the form is shallow in r²SCAN, and may ionise in a larger cell. In 3, the form lies over another that a wider search found at its site. In 1, the form relaxes to another structure in HSE06, and ionises.", "r²SCAN": 1702.0, "LAK": 1783.0, "HSE06": 1767.0}, {"member": "In:Ga:Zn = 1:2:1, cooled at 10 K/ps", "note": "Over 25 values, with a standard error of about 196. In 6, the form lies over another that a wider search found at its site. In 1, the form relaxes to another structure in HSE06.", "r²SCAN": 2077.0, "LAK": 2144.0, "HSE06": 2125.0}, {"member": "In:Ga:Zn = 1:4:1, cooled at 10 K/ps", "note": "Over 26 values, with a standard error of about 144. In 3, the form is shallow in r²SCAN, and may ionise in a larger cell. In 3, the form lies over another that a wider search found at its site.", "r²SCAN": 1962.0, "LAK": 2018.0, "HSE06": 1996.0}], "agreement": {"margin": 307.0, "all methods": {"on_each_member's_sign": {"agree": 4, "disagree": 0}, "on_each_pair's_order": {"agree": 3, "disagree": 0, "too_close_to_tell": 3}}, "LAK against r²SCAN": {"on_each_member's_sign": {"agree": 4, "disagree": 0}, "on_each_pair's_order": {"agree": 3, "disagree": 0, "too_close_to_tell": 3}, "mean_difference": 66.0, "mean_absolute_difference_as_percent_of_the_mean_size": 3.7, "mean_absolute_difference_in_changes_between_members_as_percent_of_their_mean_size": 3.8}, "HSE06 against r²SCAN": {"on_each_member's_sign": {"agree": 4, "disagree": 0}, "on_each_pair's_order": {"agree": 3, "disagree": 0, "too_close_to_tell": 3}, "mean_difference": 50.0, "mean_absolute_difference_as_percent_of_the_mean_size": 2.8, "mean_absolute_difference_in_changes_between_members_as_percent_of_their_mean_size": 4.5}}}]}